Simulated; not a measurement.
{"formula": "Sc4TiRu5", "space_group": "P4/mmm", "property": "optical response and colour of a metal", "method": {"name": "r²SCAN", "program": "dft", "known_error": "In our tests on 21 metals, its reflectance near 633 nm missed the measured one by 4 percentage points in the median, but by 19 to 28 in copper, TiN and AuAl₂, and in an earlier test by 38 in VN."}, "notes": ["The spectrum is that of independent particles, without local fields or spin–orbit coupling. The free electrons' damping isn't calculated, but taken as 0.1 eV. The transitions between bands are smeared by 0.1 eV, and their lifetimes, which would smooth peaks and dips, are left out.", "A reflectance is a flat surface's at normal incidence, and the colour is that of its mirror reflection in daylight. They and ε are means over polarisations. The film is free-standing and has that mean ε, and the sunlight is AM1.5G. The sphere is far smaller than the wavelength, and a value for a range is a mean over photon energy.", "The lowest plasmon is taken as the first energy at which ε₁ rises through zero with an ε₂ under 2, or under 5 if that zero is sharp. The strongest peak of energy loss can lie far higher. Over 8 eV ε₁ often grazes zero, so the plasmon can be many eV wide, and another zero could have counted. Its energy hasn't been tested against measurement."], "values": {"unscreened_plasma_energy_of_free_electrons_eV": 6.44, "least_unscreened_plasma_energy_over_polarisations_eV": 5.86, "polarisation_of_plasmon_and_onset": "across c", "lowest_plasmon_eV": 11.12, "interband_onset_eV": null, "reflectance_percent": {"450 nm": 47, "550 nm": 46, "633 nm": 44, "650 nm": 44}, "permittivity_at_633_nm": {"ε1": 5.5, "ε2": 15}, "interband_ε2": {"0.5 eV": 38, "0.75 eV": 16, "1 eV": 5.5, "1.25 eV": 3.3, "1.5 eV": 6.7, "2 eV": 14, "3 eV": 19, "5 eV": 13}, "colour_CIELAB": {"L*": 73, "a*": 0, "b*": -2, "C*": 2}, "sunlight_absorbed_by_an_opaque_piece_percent": 41, "daylight_through_a_10_nm_film_percent": 27, "width_of_hyperbolic_range_eV": 0.0, "absorption_of_a_small_sphere_in_water_um2_per_um3": {"400 to 700 nm": 12, "700 to 1350 nm": 8.9}, "mean_interband_ε2_from_800_to_2500_nm": 11}, "structure": {"cell": {"a": 3.159, "c": 15.903}, "sites": [["Sc", "2g", 0, 0, 0.1976], ["Sc", "2g", 0, 0, 0.3991], ["Ti", "1a", 0, 0, 0], ["Ru", "1d", 0.5, 0.5, 0.5], ["Ru", "2h", 0.5, 0.5, 0.0921], ["Ru", "2h", 0.5, 0.5, 0.2971]], "relaxed_in": "r²SCAN", "starting_structure": "a calculated one from the Alexandria database"}, "ground_state": {"method": "r²SCAN", "program": "dft", "energy_above_hull_meV_per_atom": 5, "magnetic_order": "none"}, "notes_on_the_results": {"notes": ["The free electrons' plasma energy is 6.44 eV (6.7 across c and 5.9 along c). The plasmon is given for light polarised across c, where the crystal conducts best. That polarisation's ε₁ first rises through zero at 1.47 eV, but with an ε₂ of 6.2 that is too damped to count as a plasmon. The lowest zero that is sharp, or has little loss, is the plasmon at 11.12 eV.", "Up to 8 eV, the mean ε₂ of the transitions between bands has a local peak of 21 at 4.0 eV. For light polarised across c, the ε₂ of the transitions between bands is already over 1 at 0.3 eV, the lowest energy that is looked at, so no onset is given. A clear window, in which it stays under 1 just above the plasmon, is looked for only where the plasmon lies under 5 eV.", "Between 0.5 and 5 eV, a small sphere of it in water absorbs with its most prominent peak at 1.40 eV, where its cross-section for each volume is 26 μm² per μm³ and ε is −4.3 + 5.2i for the polarisation that absorbs most. By 5 eV that cross-section has risen further, to 38. The sphere's plasmon needs ε₁ near −3.5 and a small ε₂.", "From 3.97 eV to 4.22 eV, ε₁ is negative for one polarisation and positive for another. But to count as hyperbolic it has to be larger in size than ε₂ in both, and no such range is 0.05 eV wide. Within that stretch it comes nearest at 4.09 eV, where ε is −2.5 + 21i across c and 2.5 + 22i along c."]}, "run_times": {"this_property": ["r²SCAN single point with independent-particle optics (10 atoms, 392 k-points, 168 bands, k·p interpolation between the k-points): 2.7 min on 4 vCPUs (AMD EPYC)."]}}